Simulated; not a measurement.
{"material": "amorphous Tm₀.₉Hf₀.₁O₁.₅₅ on 4H-SiC", "family": "amorphous insulators on GaN and silicon carbide", "design": {"channel": "4H-SiC", "host": "Tm", "guest": "Hf", "share": 0.1, "nitrogen": 0}, "what": "one periodic stack of amorphous Tm₀.₉Hf₀.₁O₁.₅₅ and 4H-SiC(0001), with two interfaces", "formula": "Hf4Tm32C120H24O68Si120", "method": "Quenched from the melt with the learned potential PET-MAD, and partly relaxed in r²SCAN (our DFT code) with the channel's inner planes held. The barriers use this stack's line-up, HSE06 edges for the channel, and dielectric-dependent PBE0 edges for the vibrating glass. The channel is two mirrored halves, whose backs are capped with hydrogen and face each other across a gap.", "check_against_measurements": {"summary": "Barriers for holes were compared with 18 photoemission values from three groups, mostly of simple oxides on GaN. A change of insulator within one group's values was 0.63 eV off, against 1.03 eV for predicting no change, but among the metal oxides alone it was hardly better than predicting no change. Barriers for electrons failed the same check (1.6 eV off, no better than no change), and oxynitrides, the interface's own dipole and the other properties are unchecked.", "properties": {"barrier for holes": {"bar": "missed, with an error in a change of 0.63 eV, where 0.5 was allowed and predicting no change gives 1.03", "least_change_taken_as_resolved": "0.65 eV"}}, "failed": {"barrier for electrons": "an error in a change of 1.63 eV, against a bar of 0.50 and 1.60 for predicting no change"}}, "known_limit": "Against 12 measured cases on GaN and SiC, ten of this method's conduction edges were within about 0.8 eV, as often high as low. MgO's was about 3 eV too low, and that of an oxide of Al and Ti 1.5 eV too high. So a change in the barrier for electrons between insulators was no better than predicting none. Where our DFT code holds a lanthanide's 4f shell in the core, it uses pslibrary's PAW files with an added f projector. That projector was set by agreement with VASP, so a repeat in VASP isn't wholly independent.", "caveats": ["The learned potential treated Tm as Lu. DFT has Tm with its 4f shell in the core, so the edges leave out any 4f levels.", "By our own rule, a cell is partly crystallised if its cations' strongest Bragg peak is over half a perfect crystal's. Glassy ones have 0.15 to 0.4 of it, and some lie between.", "The hybrid's gaps of these glasses can miss those of real films by about 2 eV either way. Silica's is 9.9 eV against a measured 8.9 (Afanas'ev and Stesmans, 2000), and MgO's barriers on GaN are 2.3 eV for holes and 0.1 for electrons, against a measured 1.2 and 2.8 (Supardan and colleagues, 2019)."], "quench_ps": 13.8, "partly_crystallised": false, "strongest_bragg_peak_of_the_cations": 0.427, "barriers_ev": {"electrons": 0.3, "holes": 2.429}, "r2scan_gap_at_one_k_point_ev": 2.446, "largest_force_left_ev_angstrom": 0.07, "structure_from_learned_potential": {"lattice_angstrom": [[9.228, 5.328, 0.0], [-9.228, 5.328, 0.0], [0.0, 0.0, 44.436]], "sites_fractional": [["Si", 0.9927, 0.5032, 0.6169], ["Si", 0.1717, 0.8429, 0.6184], ["Si", 0.001, 0.0086, 0.6187], ["Si", 0.1635, 0.3384, 0.6154], ["Si", 0.3253, 0.6649, 0.616], ["Si", 0.3346, 0.171, 0.6151], ["Si", 0.4936, 0.4993, 0.6177], ["Si", 0.6649, 0.8354, 0.6182], ["Si", 0.5002, 0.0007, 0.6167], ["Si", 0.6602, 0.3389, 0.6153], ["Si", 0.8399, 0.6761, 0.617], ["Si", 0.8294, 0.1736, 0.6194], ["C", 0.1618, 0.6707, 0.6032], ["C", 0.3357, 0.0038, 0.6023], ["C", 0.1655, 0.1707, 0.6028], ["C", 0.3312, 0.5025, 0.602], ["C", 0.4978, 0.8324, 0.6031], ["C", 0.4958, 0.3378, 0.6011], ["C", 0.666, 0.6685, 0.6044], ["C", 0.8315, 0.005, 0.6049], ["C", 0.6649, 0.1704, 0.6032], ["C", 0.8305, 0.5054, 0.6022], ["C", 0.0045, 0.8432, 0.6034], ["C", 0.9952, 0.3364, 0.603], ["Si", 0.1655, 0.6675, 0.5603], ["Si", 0.3337, 0.0002, 0.56], ["Si", 0.166, 0.1668, 0.5601], ["Si", 0.3333, 0.5003, 0.5598], ["Si", 0.4998, 0.8329, 0.5603], ["Si", 0.4993, 0.3343, 0.5594], ["Si", 0.6664, 0.6668, 0.5608], ["Si", 0.833, 0.001, 0.5611], ["Si", 0.6667, 0.1671, 0.5604], ["Si", 0.8331, 0.5013, 0.5599], ["Si", 0.0011, 0.8354, 0.5606], ["Si", 0.9985, 0.3334, 0.5603], ["C", 0.1667, 0.5, 0.546], ["C", 0.3333, 0.8333, 0.546], ["C", 0.1667, 1.0, 0.546], ["C", 0.3333, 0.3333, 0.546], ["C", 0.5, 0.6667, 0.546], ["C", 0.5, 0.1667, 0.546], ["C", 0.6667, 0.5, 0.546], ["C", 0.8333, 0.8333, 0.546], ["C", 0.6667, 1.0, 0.546], ["C", 0.8333, 0.3333, 0.546], ["C", 0.0, 0.6667, 0.546], ["C", 0.0, 0.1667, 0.546], ["Si", 0.1667, 0.5, 0.5034], ["Si", 0.3333, 0.8333, 0.5034], ["Si", 0.1667, 1.0, 0.5034], ["Si", 0.3333, 0.3333, 0.5034], ["Si", 0.5, 0.6667, 0.5034], ["Si", 0.5, 0.1667, 0.5034], ["Si", 0.6667, 0.5, 0.5034], ["Si", 0.8333, 0.8333, 0.5034], ["Si", 0.6667, 1.0, 0.5034], ["Si", 0.8333, 0.3333, 0.5034], ["Si", 0.0, 0.6667, 0.5034], ["Si", 0.0, 0.1667, 0.5034], ["C", 0.1667, 0.6667, 0.4892], ["C", 0.3333, 0.0, 0.4892], ["C", 0.1667, 0.1667, 0.4892], ["C", 0.3333, 0.5, 0.4892], ["C", 0.5, 0.8333, 0.4892], ["C", 0.5, 0.3333, 0.4892], ["C", 0.6667, 0.6667, 0.4892], ["C", 0.8333, 0.0, 0.4892], ["C", 0.6667, 0.1667, 0.4892], ["C", 0.8333, 0.5, 0.4892], ["C", 0.0, 0.8333, 0.4892], ["C", 0.0, 0.3333, 0.4892], ["Si", 0.1667, 0.6667, 0.4467], ["Si", 0.3333, 0.0, 0.4467], ["Si", 0.1667, 0.1667, 0.4467], ["Si", 0.3333, 0.5, 0.4467], ["Si", 0.5, 0.8333, 0.4467], ["Si", 0.5, 0.3333, 0.4467], ["Si", 0.6667, 0.6667, 0.4467], ["Si", 0.8333, 0.0, 0.4467], ["Si", 0.6667, 0.1667, 0.4467], ["Si", 0.8333, 0.5, 0.4467], ["Si", 0.0, 0.8333, 0.4467], ["Si", 0.0, 0.3333, 0.4467], ["C", 1.0, 0.5, 0.4327], ["C", 0.1667, 0.8333, 0.4327], ["C", 0.0, 0.0, 0.4327], ["C", 0.1667, 0.3333, 0.4327], ["C", 0.3333, 0.6667, 0.4327], ["C", 0.3333, 0.1667, 0.4327], ["C", 0.5, 0.5, 0.4327], ["C", 0.6667, 0.8333, 0.4327], ["C", 0.5, 1.0, 0.4327], ["C", 0.6667, 0.3333, 0.4327], ["C", 0.8333, 0.6667, 0.4327], ["C", 0.8333, 0.1667, 0.4327], ["Si", 1.0, 0.5, 0.3901], ["Si", 0.1667, 0.8333, 0.3901], ["Si", 0.0, 0.0, 0.3901], ["Si", 0.1667, 0.3333, 0.3901], ["Si", 0.3333, 0.6667, 0.3901], ["Si", 0.3333, 0.1667, 0.3901], ["Si", 0.5, 0.5, 0.3901], ["Si", 0.6667, 0.8333, 0.3901], ["Si", 0.5, 1.0, 0.3901], ["Si", 0.6667, 0.3333, 0.3901], ["Si", 0.8333, 0.6667, 0.3901], ["Si", 0.8333, 0.1667, 0.3901], ["C", 0.1667, 0.6667, 0.3759], ["C", 0.3333, 0.0, 0.3759], ["C", 0.1667, 0.1667, 0.3759], ["C", 0.3333, 0.5, 0.3759], ["C", 0.5, 0.8333, 0.3759], ["C", 0.5, 0.3333, 0.3759], ["C", 0.6667, 0.6667, 0.3759], ["C", 0.8333, 0.0, 0.3759], ["C", 0.6667, 0.1667, 0.3759], ["C", 0.8333, 0.5, 0.3759], ["C", 0.0, 0.8333, 0.3759], ["C", 0.0, 0.3333, 0.3759], ["H", 0.1667, 0.6667, 0.3518], ["H", 0.3333, 0.0, 0.3518], ["H", 0.1667, 0.1667, 0.3518], ["H", 0.3333, 0.5, 0.3518], ["H", 0.5, 0.8333, 0.3518], ["H", 0.5, 0.3333, 0.3518], ["H", 0.6667, 0.6667, 0.3518], ["H", 0.8333, 0.0, 0.3518], ["H", 0.6667, 0.1667, 0.3518], ["H", 0.8333, 0.5, 0.3518], ["H", 0.0, 0.8333, 0.3518], ["H", 0.0, 0.3333, 0.3518], ["Si", 0.9986, 0.5023, 0.9994], ["Si", 0.1711, 0.8347, 0.0004], ["Si", 0.0056, 0.0032, 0.9998], ["Si", 0.1686, 0.3412, 0.0002], ["Si", 0.3365, 0.669, 0.0027], ["Si", 0.3379, 0.1704, 0.0014], ["Si", 0.4991, 0.5016, 0.0005], ["Si", 0.6719, 0.8338, 0.9999], ["Si", 0.5035, 0.001, 0.001], ["Si", 0.6661, 0.3353, 0.0001], ["Si", 0.8337, 0.6675, 0.9999], ["Si", 0.837, 0.1713, 0.9968], ["C", 0.1677, 0.6675, 0.0145], ["C", 0.337, 0.0014, 0.0147], ["C", 0.169, 0.1713, 0.0136], ["C", 0.3345, 0.5024, 0.0153], ["C", 0.5055, 0.8358, 0.0145], ["C", 0.502, 0.3364, 0.015], ["C", 0.6687, 0.6685, 0.0144], ["C", 0.8372, 0.0037, 0.0125], ["C", 0.6699, 0.1688, 0.0131], ["C", 0.8329, 0.5017, 0.014], ["C", 0.0024, 0.8348, 0.0136], ["C", 0.9989, 0.3349, 0.0137], ["Si", 0.1664, 0.6665, 0.0568], ["Si", 0.3341, 0.0001, 0.057], ["Si", 0.1667, 0.1675, 0.0565], ["Si", 0.3332, 0.4999, 0.0572], ["Si", 0.5013, 0.8339, 0.057], ["Si", 0.5006, 0.334, 0.057], ["Si", 0.6671, 0.667, 0.0567], ["Si", 0.8341, 0.0011, 0.056], ["Si", 0.6678, 0.1673, 0.0562], ["Si", 0.8331, 0.5003, 0.0565], ["Si", 0.0002, 0.8335, 0.0565], ["Si", 0.9992, 0.3332, 0.0562], ["C", 0.1667, 0.5, 0.0707], ["C", 0.3333, 0.8333, 0.0707], ["C", 0.1667, 1.0, 0.0707], ["C", 0.3333, 0.3333, 0.0707], ["C", 0.5, 0.6667, 0.0707], ["C", 0.5, 0.1667, 0.0707], ["C", 0.6667, 0.5, 0.0707], ["C", 0.8333, 0.8333, 0.0707], ["C", 0.6667, 1.0, 0.0707], ["C", 0.8333, 0.3333, 0.0707], ["C", 0.0, 0.6667, 0.0707], ["C", 0.0, 0.1667, 0.0707], ["Si", 0.1667, 0.5, 0.1133], ["Si", 0.3333, 0.8333, 0.1133], ["Si", 0.1667, 1.0, 0.1133], ["Si", 0.3333, 0.3333, 0.1133], ["Si", 0.5, 0.6667, 0.1133], ["Si", 0.5, 0.1667, 0.1133], ["Si", 0.6667, 0.5, 0.1133], ["Si", 0.8333, 0.8333, 0.1133], ["Si", 0.6667, 1.0, 0.1133], ["Si", 0.8333, 0.3333, 0.1133], ["Si", 0.0, 0.6667, 0.1133], ["Si", 0.0, 0.1667, 0.1133], ["C", 0.1667, 0.6667, 0.1275], ["C", 0.3333, 0.0, 0.1275], ["C", 0.1667, 0.1667, 0.1275], ["C", 0.3333, 0.5, 0.1275], ["C", 0.5, 0.8333, 0.1275], ["C", 0.5, 0.3333, 0.1275], ["C", 0.6667, 0.6667, 0.1275], ["C", 0.8333, 0.0, 0.1275], ["C", 0.6667, 0.1667, 0.1275], ["C", 0.8333, 0.5, 0.1275], ["C", 0.0, 0.8333, 0.1275], ["C", 0.0, 0.3333, 0.1275], ["Si", 0.1667, 0.6667, 0.17], ["Si", 0.3333, 0.0, 0.17], ["Si", 0.1667, 0.1667, 0.17], ["Si", 0.3333, 0.5, 0.17], ["Si", 0.5, 0.8333, 0.17], ["Si", 0.5, 0.3333, 0.17], ["Si", 0.6667, 0.6667, 0.17], ["Si", 0.8333, 0.0, 0.17], ["Si", 0.6667, 0.1667, 0.17], ["Si", 0.8333, 0.5, 0.17], ["Si", 0.0, 0.8333, 0.17], ["Si", 0.0, 0.3333, 0.17], ["C", 1.0, 0.5, 0.184], ["C", 0.1667, 0.8333, 0.184], ["C", 0.0, 0.0, 0.184], ["C", 0.1667, 0.3333, 0.184], ["C", 0.3333, 0.6667, 0.184], ["C", 0.3333, 0.1667, 0.184], ["C", 0.5, 0.5, 0.184], ["C", 0.6667, 0.8333, 0.184], ["C", 0.5, 1.0, 0.184], ["C", 0.6667, 0.3333, 0.184], ["C", 0.8333, 0.6667, 0.184], ["C", 0.8333, 0.1667, 0.184], ["Si", 1.0, 0.5, 0.2266], ["Si", 0.1667, 0.8333, 0.2266], ["Si", 0.0, 0.0, 0.2266], ["Si", 0.1667, 0.3333, 0.2266], ["Si", 0.3333, 0.6667, 0.2266], ["Si", 0.3333, 0.1667, 0.2266], ["Si", 0.5, 0.5, 0.2266], ["Si", 0.6667, 0.8333, 0.2266], ["Si", 0.5, 1.0, 0.2266], ["Si", 0.6667, 0.3333, 0.2266], ["Si", 0.8333, 0.6667, 0.2266], ["Si", 0.8333, 0.1667, 0.2266], ["C", 0.1667, 0.6667, 0.2408], ["C", 0.3333, 0.0, 0.2408], ["C", 0.1667, 0.1667, 0.2408], ["C", 0.3333, 0.5, 0.2408], ["C", 0.5, 0.8333, 0.2408], ["C", 0.5, 0.3333, 0.2408], ["C", 0.6667, 0.6667, 0.2408], ["C", 0.8333, 0.0, 0.2408], ["C", 0.6667, 0.1667, 0.2408], ["C", 0.8333, 0.5, 0.2408], ["C", 0.0, 0.8333, 0.2408], ["C", 0.0, 0.3333, 0.2408], ["H", 0.1667, 0.6667, 0.2649], ["H", 0.3333, 0.0, 0.2649], ["H", 0.1667, 0.1667, 0.2649], ["H", 0.3333, 0.5, 0.2649], ["H", 0.5, 0.8333, 0.2649], ["H", 0.5, 0.3333, 0.2649], ["H", 0.6667, 0.6667, 0.2649], ["H", 0.8333, 0.0, 0.2649], ["H", 0.6667, 0.1667, 0.2649], ["H", 0.8333, 0.5, 0.2649], ["H", 0.0, 0.8333, 0.2649], ["H", 0.0, 0.3333, 0.2649], ["O", 0.6023, 0.1305, 0.8027], ["O", 0.2426, 0.5172, 0.8296], ["O", 0.76, 0.3946, 0.7651], ["Tm", 0.6728, 0.6448, 0.6795], ["O", 0.9305, 0.0646, 0.842], ["O", 0.8613, 0.698, 0.6538], ["O", 0.8527, 0.8722, 0.7111], ["O", 0.5109, 0.9917, 0.963], ["O", 0.9553, 0.4337, 0.7165], ["O", 0.1576, 0.0691, 0.7999], ["Tm", 0.7731, 0.0764, 0.8134], ["Tm", 0.594, 0.4208, 0.7407], ["O", 0.0756, 0.2633, 0.7084], ["O", 0.1058, 0.561, 0.768], ["Tm", 0.5775, 0.101, 0.7479], ["O", 0.6217, 0.9668, 0.905], ["Hf", 0.6652, 0.3421, 0.806], ["Tm", 0.2739, 0.7794, 0.7452], ["O", 0.3419, 0.1755, 0.6519], ["O", 0.0994, 0.765, 0.7195], ["O", 0.5884, 0.9252, 0.8438], ["O", 0.4726, 0.2684, 0.7783], ["Tm", 0.6972, 0.564, 0.8609], ["O", 0.4257, 0.0544, 0.9103], ["Tm", 0.1256, 0.4842, 0.6829], ["Tm", 0.4278, 0.2446, 0.8795], ["O", 0.9456, 0.2796, 0.7997], ["O", 0.5461, 0.3537, 0.8396], ["O", 0.7791, 0.9088, 0.7902], ["Tm", 0.7327, 0.8754, 0.8707], ["O", 0.9988, 0.5099, 0.9632], ["O", 0.6012, 0.6002, 0.7635], ["Tm", 0.264, 0.1664, 0.7535], ["O", 0.6597, 0.3332, 0.9632], ["O", 0.4944, 0.5022, 0.9646], ["Tm", 0.3811, 0.5435, 0.7459], ["O", 0.881, 0.7975, 0.8512], ["O", 0.3, 0.0269, 0.8576], ["Tm", 0.446, 0.7218, 0.8168], ["O", 0.9097, 0.9972, 0.9042], ["Hf", 0.5123, 0.8318, 0.9384], ["O", 0.3876, 0.3652, 0.7231], ["Tm", 0.7783, 0.3618, 0.685], ["O", 0.1295, 0.3921, 0.9035], ["Tm", 0.0476, 0.1987, 0.9303], ["O", 0.776, 0.0931, 0.7367], ["Tm", 0.9449, 0.876, 0.8068], ["O", 0.4561, 0.7585, 0.7693], ["O", 0.19, 0.8653, 0.6552], ["Tm", 0.4641, 0.7894, 0.6824], ["O", 0.2121, 0.1497, 0.9106], ["O", 0.7623, 0.5418, 0.709], ["Hf", 0.8967, 0.832, 0.9307], ["O", 0.8258, 0.6691, 0.9626], ["O", 0.836, 0.4943, 0.83], ["Tm", 0.628, 0.4891, 0.933], ["O", 0.2821, 0.6212, 0.7145], ["O", 0.4996, 0.9865, 0.6536], ["O", 0.8249, 0.1834, 0.6571], ["O", 0.4523, 0.9299, 0.7153], ["Tm", 0.6904, 0.825, 0.7468], ["Tm", 0.1702, 0.5477, 0.9362], ["Tm", 0.1387, 0.2792, 0.8155], ["O", 0.5586, 0.6582, 0.8506], ["O", 0.4788, 0.4519, 0.8962], ["O", 0.2036, 0.3325, 0.7689], ["O", 0.6454, 0.3455, 0.651], ["O", 0.5734, 0.228, 0.7124], ["Tm", 0.3431, 0.031, 0.8093], ["O", 0.5513, 0.6911, 0.7112], ["Hf", 0.2515, 0.0105, 0.9346], ["Tm", 0.4104, 0.9045, 0.8729], ["O", 0.1618, 0.3463, 0.6521], ["O", 0.3406, 0.9931, 0.7627], ["Tm", 0.0879, 0.0277, 0.8706], ["O", 0.2941, 0.8038, 0.826], ["Tm", 0.2676, 0.2755, 0.6825], ["O", 0.4819, 0.4924, 0.6549], ["O", 0.672, 0.8297, 0.962], ["Tm", 0.9967, 0.3195, 0.7512], ["Tm", 0.3193, 0.4803, 0.874], ["O", 0.0075, 0.0238, 0.6562], ["O", 0.2155, 0.074, 0.7075], ["Tm", 0.3945, 0.0578, 0.684], ["Tm", 0.0325, 0.8618, 0.6865], ["O", 0.8388, 0.1751, 0.9593], ["O", 0.1674, 0.3607, 0.9636], ["O", 0.3528, 0.7179, 0.9052], ["O", 0.9741, 0.4954, 0.6538], ["O", 0.013, 0.0031, 0.9622], ["O", 0.3474, 0.6784, 0.9655], ["O", 0.1818, 0.8425, 0.9639], ["O", 0.24, 0.2644, 0.8567], ["Tm", 0.0658, 0.5965, 0.8128], ["Tm", 0.9375, 0.5972, 0.7445], ["O", 0.304, 0.6493, 0.6527], ["O", 0.9983, 0.7284, 0.7875], ["O", 0.7338, 0.6938, 0.9047], ["O", 0.3412, 0.1646, 0.9651], ["Tm", 0.6575, 0.1838, 0.9303], ["Tm", 0.8868, 0.0765, 0.6908], ["O", 0.6517, 0.3401, 0.9015], ["O", 0.6604, 0.8298, 0.6559], ["O", 0.0703, 0.8616, 0.9095]]}, "structure_after_r2scan": {"lattice_angstrom": [[9.228, 5.328, 0.0], [-9.228, 5.328, 0.0], [0.0, 0.0, 44.436]], "sites_fractional": [["Si", 0.9919, 0.4993, 0.6164], ["Si", 0.1707, 0.8382, 0.6174], ["Si", 0.0028, 0.0044, 0.6187], ["Si", 0.1648, 0.3349, 0.6154], ["Si", 0.3228, 0.6609, 0.6156], ["Si", 0.3371, 0.1673, 0.6157], ["Si", 0.4918, 0.4981, 0.6166], ["Si", 0.6668, 0.832, 0.6185], ["Si", 0.501, 0.9966, 0.6168], ["Si", 0.662, 0.3429, 0.6157], ["Si", 0.8399, 0.6726, 0.616], ["Si", 0.8304, 0.17, 0.6189], ["C", 0.1606, 0.6672, 0.6026], ["C", 0.3365, 0.0004, 0.6023], ["C", 0.1674, 0.1676, 0.6032], ["C", 0.3293, 0.5, 0.6013], ["C", 0.4983, 0.8286, 0.6033], ["C", 0.4956, 0.3353, 0.6013], ["C", 0.6665, 0.6664, 0.6038], ["C", 0.8328, 0.0022, 0.605], ["C", 0.6652, 0.1705, 0.6041], ["C", 0.8317, 0.5036, 0.6014], ["C", 0.0044, 0.8403, 0.603], ["C", 0.9964, 0.3333, 0.6029], ["Si", 0.1651, 0.6667, 0.5601], ["Si", 0.3339, 0.9998, 0.56], ["Si", 0.1666, 0.1663, 0.5603], ["Si", 0.3327, 0.4999, 0.5596], ["Si", 0.4998, 0.832, 0.5604], ["Si", 0.4991, 0.3336, 0.5596], ["Si", 0.6664, 0.6665, 0.5606], ["Si", 0.8333, 0.0004, 0.5611], ["Si", 0.6665, 0.1675, 0.5607], ["Si", 0.8332, 0.5007, 0.5596], ["Si", 0.0012, 0.835, 0.5604], ["Si", 0.9988, 0.333, 0.5603], ["C", 0.1667, 0.5, 0.546], ["C", 0.3333, 0.8333, 0.546], ["C", 0.1667, 1.0, 0.546], ["C", 0.3333, 0.3333, 0.546], ["C", 0.5, 0.6667, 0.546], ["C", 0.5, 0.1667, 0.546], ["C", 0.6667, 0.5, 0.546], ["C", 0.8333, 0.8333, 0.546], ["C", 0.6667, 1.0, 0.546], ["C", 0.8333, 0.3333, 0.546], ["C", 0.0, 0.6667, 0.546], ["C", 0.0, 0.1667, 0.546], ["Si", 0.1667, 0.5, 0.5034], ["Si", 0.3333, 0.8333, 0.5034], ["Si", 0.1667, 1.0, 0.5034], ["Si", 0.3333, 0.3333, 0.5034], ["Si", 0.5, 0.6667, 0.5034], ["Si", 0.5, 0.1667, 0.5034], ["Si", 0.6667, 0.5, 0.5034], ["Si", 0.8333, 0.8333, 0.5034], ["Si", 0.6667, 1.0, 0.5034], ["Si", 0.8333, 0.3333, 0.5034], ["Si", 0.0, 0.6667, 0.5034], ["Si", 0.0, 0.1667, 0.5034], ["C", 0.1667, 0.6667, 0.4892], ["C", 0.3333, 0.0, 0.4892], ["C", 0.1667, 0.1667, 0.4892], ["C", 0.3333, 0.5, 0.4892], ["C", 0.5, 0.8333, 0.4892], ["C", 0.5, 0.3333, 0.4892], ["C", 0.6667, 0.6667, 0.4892], ["C", 0.8333, 0.0, 0.4892], ["C", 0.6667, 0.1667, 0.4892], ["C", 0.8333, 0.5, 0.4892], ["C", 0.0, 0.8333, 0.4892], ["C", 0.0, 0.3333, 0.4892], ["Si", 0.1667, 0.6667, 0.4467], ["Si", 0.3333, 0.0, 0.4467], ["Si", 0.1667, 0.1667, 0.4467], ["Si", 0.3333, 0.5, 0.4467], ["Si", 0.5, 0.8333, 0.4467], ["Si", 0.5, 0.3333, 0.4467], ["Si", 0.6667, 0.6667, 0.4467], ["Si", 0.8333, 0.0, 0.4467], ["Si", 0.6667, 0.1667, 0.4467], ["Si", 0.8333, 0.5, 0.4467], ["Si", 0.0, 0.8333, 0.4467], ["Si", 0.0, 0.3333, 0.4467], ["C", 1.0, 0.5, 0.4327], ["C", 0.1667, 0.8333, 0.4327], ["C", 0.0, 0.0, 0.4327], ["C", 0.1667, 0.3333, 0.4327], ["C", 0.3333, 0.6667, 0.4327], ["C", 0.3333, 0.1667, 0.4327], ["C", 0.5, 0.5, 0.4327], ["C", 0.6667, 0.8333, 0.4327], ["C", 0.5, 1.0, 0.4327], ["C", 0.6667, 0.3333, 0.4327], ["C", 0.8333, 0.6667, 0.4327], ["C", 0.8333, 0.1667, 0.4327], ["Si", 1.0, 0.5, 0.3901], ["Si", 0.1667, 0.8333, 0.3901], ["Si", 0.0, 0.0, 0.3901], ["Si", 0.1667, 0.3333, 0.3901], ["Si", 0.3333, 0.6667, 0.3901], ["Si", 0.3333, 0.1667, 0.3901], ["Si", 0.5, 0.5, 0.3901], ["Si", 0.6667, 0.8333, 0.3901], ["Si", 0.5, 1.0, 0.3901], ["Si", 0.6667, 0.3333, 0.3901], ["Si", 0.8333, 0.6667, 0.3901], ["Si", 0.8333, 0.1667, 0.3901], ["C", 0.1667, 0.6667, 0.3759], ["C", 0.3333, 0.0, 0.3759], ["C", 0.1667, 0.1667, 0.3759], ["C", 0.3333, 0.5, 0.3759], ["C", 0.5, 0.8333, 0.3759], ["C", 0.5, 0.3333, 0.3759], ["C", 0.6667, 0.6667, 0.3759], ["C", 0.8333, 0.0, 0.3759], ["C", 0.6667, 0.1667, 0.3759], ["C", 0.8333, 0.5, 0.3759], ["C", 0.0, 0.8333, 0.3759], ["C", 0.0, 0.3333, 0.3759], ["H", 0.1667, 0.6667, 0.3518], ["H", 0.3333, 0.0, 0.3518], ["H", 0.1667, 0.1667, 0.3518], ["H", 0.3333, 0.5, 0.3518], ["H", 0.5, 0.8333, 0.3518], ["H", 0.5, 0.3333, 0.3518], ["H", 0.6667, 0.6667, 0.3518], ["H", 0.8333, 0.0, 0.3518], ["H", 0.6667, 0.1667, 0.3518], ["H", 0.8333, 0.5, 0.3518], ["H", 0.0, 0.8333, 0.3518], ["H", 0.0, 0.3333, 0.3518], ["Si", 0.9984, 0.4985, 0.9991], ["Si", 0.1689, 0.8304, 0.0008], ["Si", 0.0032, 0.9974, 0.9998], ["Si", 0.1674, 0.3356, 0.0], ["Si", 0.3344, 0.665, 0.0026], ["Si", 0.3365, 0.1661, 0.0008], ["Si", 0.4977, 0.4984, 0.0002], ["Si", 0.6706, 0.8296, 0.0001], ["Si", 0.5021, 0.9969, 0.0007], ["Si", 0.6651, 0.3302, 0.9998], ["Si", 0.8313, 0.6617, 0.0002], ["Si", 0.8367, 0.1668, 0.9967], ["C", 0.1664, 0.6641, 0.0146], ["C", 0.3359, 0.9982, 0.0145], ["C", 0.1677, 0.1665, 0.0133], ["C", 0.3328, 0.4984, 0.0151], ["C", 0.5039, 0.8321, 0.0144], ["C", 0.5009, 0.3327, 0.0144], ["C", 0.6672, 0.6644, 0.0145], ["C", 0.8361, 0.9999, 0.0125], ["C", 0.6691, 0.1646, 0.0129], ["C", 0.8321, 0.4969, 0.0138], ["C", 0.0002, 0.8301, 0.0138], ["C", 0.9987, 0.3315, 0.0134], ["Si", 0.1661, 0.6658, 0.0568], ["Si", 0.3341, 0.9997, 0.0568], ["Si", 0.1666, 0.1668, 0.0563], ["Si", 0.3329, 0.4993, 0.057], ["Si", 0.501, 0.8333, 0.057], ["Si", 0.5003, 0.3334, 0.0566], ["Si", 0.6667, 0.6662, 0.0567], ["Si", 0.8339, 0.0004, 0.056], ["Si", 0.6676, 0.1665, 0.0561], ["Si", 0.8329, 0.4993, 0.0564], ["Si", 0.9997, 0.8326, 0.0565], ["Si", 0.9991, 0.3326, 0.0561], ["C", 0.1667, 0.5, 0.0707], ["C", 0.3333, 0.8333, 0.0707], ["C", 0.1667, 1.0, 0.0707], ["C", 0.3333, 0.3333, 0.0707], ["C", 0.5, 0.6667, 0.0707], ["C", 0.5, 0.1667, 0.0707], ["C", 0.6667, 0.5, 0.0707], ["C", 0.8333, 0.8333, 0.0707], ["C", 0.6667, 1.0, 0.0707], ["C", 0.8333, 0.3333, 0.0707], ["C", 0.0, 0.6667, 0.0707], ["C", 0.0, 0.1667, 0.0707], ["Si", 0.1667, 0.5, 0.1133], ["Si", 0.3333, 0.8333, 0.1133], ["Si", 0.1667, 1.0, 0.1133], ["Si", 0.3333, 0.3333, 0.1133], ["Si", 0.5, 0.6667, 0.1133], ["Si", 0.5, 0.1667, 0.1133], ["Si", 0.6667, 0.5, 0.1133], ["Si", 0.8333, 0.8333, 0.1133], ["Si", 0.6667, 1.0, 0.1133], ["Si", 0.8333, 0.3333, 0.1133], ["Si", 0.0, 0.6667, 0.1133], ["Si", 0.0, 0.1667, 0.1133], ["C", 0.1667, 0.6667, 0.1275], ["C", 0.3333, 0.0, 0.1275], ["C", 0.1667, 0.1667, 0.1275], ["C", 0.3333, 0.5, 0.1275], ["C", 0.5, 0.8333, 0.1275], ["C", 0.5, 0.3333, 0.1275], ["C", 0.6667, 0.6667, 0.1275], ["C", 0.8333, 0.0, 0.1275], ["C", 0.6667, 0.1667, 0.1275], ["C", 0.8333, 0.5, 0.1275], ["C", 0.0, 0.8333, 0.1275], ["C", 0.0, 0.3333, 0.1275], ["Si", 0.1667, 0.6667, 0.17], ["Si", 0.3333, 0.0, 0.17], ["Si", 0.1667, 0.1667, 0.17], ["Si", 0.3333, 0.5, 0.17], ["Si", 0.5, 0.8333, 0.17], ["Si", 0.5, 0.3333, 0.17], ["Si", 0.6667, 0.6667, 0.17], ["Si", 0.8333, 0.0, 0.17], ["Si", 0.6667, 0.1667, 0.17], ["Si", 0.8333, 0.5, 0.17], ["Si", 0.0, 0.8333, 0.17], ["Si", 0.0, 0.3333, 0.17], ["C", 1.0, 0.5, 0.184], ["C", 0.1667, 0.8333, 0.184], ["C", 0.0, 0.0, 0.184], ["C", 0.1667, 0.3333, 0.184], ["C", 0.3333, 0.6667, 0.184], ["C", 0.3333, 0.1667, 0.184], ["C", 0.5, 0.5, 0.184], ["C", 0.6667, 0.8333, 0.184], ["C", 0.5, 1.0, 0.184], ["C", 0.6667, 0.3333, 0.184], ["C", 0.8333, 0.6667, 0.184], ["C", 0.8333, 0.1667, 0.184], ["Si", 1.0, 0.5, 0.2266], ["Si", 0.1667, 0.8333, 0.2266], ["Si", 0.0, 0.0, 0.2266], ["Si", 0.1667, 0.3333, 0.2266], ["Si", 0.3333, 0.6667, 0.2266], ["Si", 0.3333, 0.1667, 0.2266], ["Si", 0.5, 0.5, 0.2266], ["Si", 0.6667, 0.8333, 0.2266], ["Si", 0.5, 1.0, 0.2266], ["Si", 0.6667, 0.3333, 0.2266], ["Si", 0.8333, 0.6667, 0.2266], ["Si", 0.8333, 0.1667, 0.2266], ["C", 0.1667, 0.6667, 0.2408], ["C", 0.3333, 0.0, 0.2408], ["C", 0.1667, 0.1667, 0.2408], ["C", 0.3333, 0.5, 0.2408], ["C", 0.5, 0.8333, 0.2408], ["C", 0.5, 0.3333, 0.2408], ["C", 0.6667, 0.6667, 0.2408], ["C", 0.8333, 0.0, 0.2408], ["C", 0.6667, 0.1667, 0.2408], ["C", 0.8333, 0.5, 0.2408], ["C", 0.0, 0.8333, 0.2408], ["C", 0.0, 0.3333, 0.2408], ["H", 0.1667, 0.6667, 0.2649], ["H", 0.3333, 0.0, 0.2649], ["H", 0.1667, 0.1667, 0.2649], ["H", 0.3333, 0.5, 0.2649], ["H", 0.5, 0.8333, 0.2649], ["H", 0.5, 0.3333, 0.2649], ["H", 0.6667, 0.6667, 0.2649], ["H", 0.8333, 0.0, 0.2649], ["H", 0.6667, 0.1667, 0.2649], ["H", 0.8333, 0.5, 0.2649], ["H", 0.0, 0.8333, 0.2649], ["H", 0.0, 0.3333, 0.2649], ["O", 0.5944, 0.0933, 0.8025], ["O", 0.2403, 0.4822, 0.8278], ["O", 0.7508, 0.3526, 0.7638], ["Tm", 0.6684, 0.6061, 0.6784], ["O", 0.9298, 0.0299, 0.8404], ["O", 0.8605, 0.6919, 0.6526], ["O", 0.845, 0.8394, 0.7103], ["O", 0.5091, 0.986, 0.9626], ["O", 0.9426, 0.3954, 0.7151], ["O", 0.1523, 0.032, 0.8001], ["Tm", 0.7679, 0.0378, 0.8122], ["Tm", 0.584, 0.384, 0.7397], ["O", 0.0517, 0.2168, 0.708], ["O", 0.102, 0.5197, 0.7662], ["Tm", 0.5688, 0.0682, 0.7473], ["O", 0.6186, 0.9488, 0.9047], ["Hf", 0.6591, 0.3053, 0.8052], ["Tm", 0.2677, 0.7443, 0.7445], ["O", 0.3481, 0.1653, 0.6525], ["O", 0.0922, 0.7203, 0.717], ["O", 0.5883, 0.8926, 0.8437], ["O", 0.4676, 0.2309, 0.7771], ["Tm", 0.6989, 0.5274, 0.8621], ["O", 0.431, 0.0443, 0.9097], ["Tm", 0.1178, 0.468, 0.6817], ["Tm", 0.4263, 0.2191, 0.8792], ["O", 0.9395, 0.2455, 0.7994], ["O", 0.5445, 0.3224, 0.839], ["O", 0.7729, 0.8656, 0.7902], ["Tm", 0.7313, 0.8411, 0.871], ["O", 0.0005, 0.5034, 0.9627], ["O", 0.589, 0.5614, 0.7631], ["Tm", 0.2553, 0.1276, 0.7534], ["O", 0.6579, 0.3227, 0.9627], ["O", 0.4928, 0.5001, 0.9642], ["Tm", 0.37, 0.5051, 0.7455], ["O", 0.8801, 0.7626, 0.8515], ["O", 0.2977, 0.9976, 0.8573], ["Tm", 0.4468, 0.6891, 0.8165], ["O", 0.9093, 0.9747, 0.9036], ["Hf", 0.5108, 0.8214, 0.9392], ["O", 0.3743, 0.3251, 0.722], ["Tm", 0.7678, 0.3271, 0.683], ["O", 0.1256, 0.3707, 0.9027], ["Tm", 0.0459, 0.1791, 0.9303], ["O", 0.7607, 0.0483, 0.7374], ["Tm", 0.9408, 0.8348, 0.8068], ["O", 0.4503, 0.7249, 0.7687], ["O", 0.1866, 0.8552, 0.6543], ["Tm", 0.4637, 0.7584, 0.6818], ["O", 0.2099, 0.1293, 0.9101], ["O", 0.7583, 0.5114, 0.7094], ["Hf", 0.9023, 0.8161, 0.9311], ["O", 0.8214, 0.6562, 0.963], ["O", 0.834, 0.4576, 0.8284], ["Tm", 0.6245, 0.4757, 0.9337], ["O", 0.2811, 0.5887, 0.7134], ["O", 0.5025, 0.9768, 0.6535], ["O", 0.8245, 0.174, 0.6567], ["O", 0.4436, 0.8962, 0.7142], ["Tm", 0.6829, 0.7886, 0.7462], ["Tm", 0.1698, 0.5287, 0.9362], ["Tm", 0.1312, 0.2397, 0.8149], ["O", 0.5584, 0.6253, 0.8506], ["O", 0.4755, 0.426, 0.8961], ["O", 0.1906, 0.2892, 0.7678], ["O", 0.6571, 0.3739, 0.6515], ["O", 0.567, 0.1946, 0.7108], ["Tm", 0.3382, 0.9911, 0.8092], ["O", 0.5473, 0.655, 0.7105], ["Hf", 0.257, 0.9994, 0.9349], ["Tm", 0.4148, 0.881, 0.8734], ["O", 0.1626, 0.3361, 0.6522], ["O", 0.333, 0.9574, 0.7622], ["Tm", 0.0879, 0.9989, 0.8704], ["O", 0.294, 0.7696, 0.8258], ["Tm", 0.2341, 0.2288, 0.6827], ["O", 0.4764, 0.4971, 0.6532], ["O", 0.6706, 0.8237, 0.9623], ["Tm", 0.9837, 0.2777, 0.7498], ["Tm", 0.315, 0.4506, 0.8735], ["O", 0.0126, 0.0147, 0.6567], ["O", 0.2011, 0.0335, 0.7079], ["Tm", 0.38, 0.0238, 0.6836], ["Tm", 0.0235, 0.8295, 0.6868], ["O", 0.8389, 0.1669, 0.959], ["O", 0.1646, 0.3472, 0.9631], ["O", 0.3526, 0.6996, 0.905], ["O", 0.9688, 0.4849, 0.6531], ["O", 0.0088, 0.9917, 0.962], ["O", 0.3428, 0.6715, 0.9654], ["O", 0.1764, 0.8344, 0.9642], ["O", 0.2393, 0.2356, 0.856], ["Tm", 0.0646, 0.5519, 0.8117], ["Tm", 0.9298, 0.5582, 0.7437], ["O", 0.2947, 0.6409, 0.6521], ["O", 0.0036, 0.693, 0.7865], ["O", 0.7378, 0.6745, 0.905], ["O", 0.3399, 0.1578, 0.9643], ["Tm", 0.6625, 0.1749, 0.9302], ["Tm", 0.8618, 0.0341, 0.6887], ["O", 0.6626, 0.3345, 0.8999], ["O", 0.6695, 0.8266, 0.6564], ["O", 0.0746, 0.8446, 0.9095]]}, "definitions": "The barrier for holes is the channel's valence edge less the insulator's, and that for electrons is the insulator's conduction edge less the channel's. By our own rule, the glass's valence edge passes over one filled level for every 20 anions, which in oxides usually puts it 0.2 to 0.7 eV under the highest, and with nitrogen can put it further. Its conduction edge passes over up to as many empty levels that are spread over fewer than ten atoms.", "run_times": ["r²SCAN and HSE06 on the channel's crystal in our DFT code (8 atoms): 8 s on 16 vCPUs (Intel Xeon).", "melt, quench and vibrations of the glass with PET-MAD, 6 runs (102 atoms): 2,178 to 2,396 s each on 4 vCPUs (AMD EPYC).", "r²SCAN relaxation of the glass in our DFT code, 6 runs (102 atoms): 205 to 801 s each on 16 vCPUs (Intel Xeon).", "levels of the glass in our DFT code, once with HSE06 and twice with dielectric-dependent PBE0, 6 runs (102 atoms): 375 to 832 s each on 16 vCPUs (Intel Xeon).", "melt and quench of the insulator on the channel with PET-MAD, 10 runs (272 atoms): 679 to 2,833 s each on 16 vCPUs (AMD EPYC, Intel Xeon).", "r²SCAN relaxation of the stack in our DFT code, 10 runs (368 atoms): 274 to 863 s each on 16 vCPUs (Intel Xeon)."]}